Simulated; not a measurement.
{"formula": "RbNdW2O8", "space_group": "C2/c", "property": "lattice thermal conductivity", "of": {"temperature_K": 600}, "method": {"name": "the phonons' Boltzmann equation with three-phonon, four-phonon and isotope scattering, and wave-like tunnelling between branches, on forces from r²SCAN", "program": "Our DFT code, phono3py 4.13 and FourPhonon 1.3, with our own scripts for the force constants", "known_error": "In our test of r²SCAN near 300 K on 44 crystals that are bonded in three dimensions, it lay typically 13% above single crystals' measured values and 50% above polycrystals', and one in ten was off by a factor of 2."}, "notes": ["The crystal is taken as perfectly ordered, and any mixing of its elements on one kind of site, as in a solid solution, would usually lower the conductivity, and greatly if their masses differ widely.", "The conductivity is a mean over directions, for the perfect lattice as it is at 0 K, whether or not that survives to this temperature.", "The force constants were fitted to the forces in 70 randomly displaced supercells, with Born charges found by perturbation theory in our DFT code with r²SCAN.", "The strongest bonds set the cubic forces' share, which says little of a loosely held atom.", "The carriers' medians are weighted by the heat that each mode carries, and that of the free path needn't be the product of the other two. These medians follow whichever modes still carry the heat, so more scattering can raise them.", "Branches are counted from the lowest at each wavevector.", "The phonons' mesh has 250 wavevectors, and a listed mode's share of the heat is that of all its equivalent wavevectors together. The modes nearest Γ also stand for the longer waves that the mesh misses, so their shares, and those of the lowest frequencies, depend on the mesh.", "Tunnelling between branches is in the conductivity, and is left out of the shares of the heat and of the medians.", "The 4f levels of Nd, which scatter phonons and hold heat in a real crystal, are left out.", "Wavevectors q are in the reciprocal axes of the conventional cell.", "Our tests of these vibrations against measurement had no crystal with a partly filled 4f shell in the core.", "The values leave out spin–orbit coupling.", "The remaining notes are on the crystal's structure and ground state.", "Nd is calculated as trivalent, with its 4f electrons held in the core, so their moment and levels are left out. Its PAW file is pslibrary's, regenerated with an added f projector that was set by agreement with VASP.", "The gap in r²SCAN is usually too narrow, but the 4f levels that are left out, above all Pr's and Tb's, can really lie inside a wide gap, and make the real one narrower still.", "The ground state's values with spin–orbit coupling are our DFT code's without it, plus the changes that VASP finds in r²SCAN, since our DFT code can't add it with our PAW files that hold 4f electrons in the core."], "values": {"conductivity_W_per_m_K": 1.7, "conductivity_by_axis_W_per_m_K": {"a": 1.7, "b": 1.4, "c": 1.9}, "principal_conductivities_W_per_m_K": [1.4, 1.6, 2.0], "isotopically_pure_conductivity_W_per_m_K": 1.7, "conductivity_in_100_nm_grains_W_per_m_K": 1.5, "conductivity_by_axis_within_one_100_nm_grain_W_per_m_K": {"a": 1.6, "b": 1.2, "c": 1.8}, "frequency_below_which_heat_is_carried_in_100_nm_grains_cm-1": {"50%": 59, "90%": 454}, "percent_of_heat_by_the_lowest_three_branches_in_100_nm_grains": 59, "lattice_thermal_diffusivity_mm2_per_s": 0.62, "isochoric_heat_capacity_MJ_per_m3_K": 2.71, "heat_carriers": {"median_free_path_nm": 7.8, "median_speed_km_per_s": 2.2, "median_lifetime_ps": 3.5, "percent_of_heat_capacity_that_carries_half_the_heat": 1.2}, "frequency_below_which_heat_is_carried_cm-1": {"50%": 52, "90%": 399}, "percent_of_heat_by_frequency_cm-1": {"0 to 100": 69, "100 to 200": 11, "200 to 300": 6, "300 to 400": 4, "400 to 500": 1, "500 to 600": 0, "600 to 700": 3, "700 to 800": 3, "over 800": 3}, "percent_of_heat_by_branch": {"1": 21, "2": 22, "3": 22, "4": 2, "5": 1, "6": 0, "7 to 72": 33}, "modes_that_carry_the_most_heat": [{"branch": 3, "at": "q = (0, 1/5, 0)", "equivalent_wavevectors": 2, "frequency_cm-1": 30, "speed_km_per_s": 4.7, "lifetime_ps": 17, "percent_of_heat": 4.1}, {"branch": 3, "at": "q = (1/5, 0, 0)", "equivalent_wavevectors": 2, "frequency_cm-1": 38, "speed_km_per_s": 4.5, "lifetime_ps": 10, "percent_of_heat": 3.3}, {"branch": 1, "at": "q = (1/5, 1/5, 0)", "equivalent_wavevectors": 4, "frequency_cm-1": 24, "speed_km_per_s": 2.2, "lifetime_ps": 25, "percent_of_heat": 3.0}, {"branch": 3, "at": "q = (1/5, 1/5, 0)", "equivalent_wavevectors": 4, "frequency_cm-1": 48, "speed_km_per_s": 4.4, "lifetime_ps": 5.6, "percent_of_heat": 2.8}, {"branch": 3, "at": "q = (1/5, 1/5, −1/5)", "equivalent_wavevectors": 4, "frequency_cm-1": 48, "speed_km_per_s": 3.8, "lifetime_ps": 4.6, "percent_of_heat": 1.7}, {"branch": 1, "at": "q = (1/5, 0, 0)", "equivalent_wavevectors": 2, "frequency_cm-1": 19, "speed_km_per_s": 2.6, "lifetime_ps": 15, "percent_of_heat": 1.6}, {"branch": 3, "at": "q = (0, 1/5, 1/5)", "equivalent_wavevectors": 4, "frequency_cm-1": 59, "speed_km_per_s": 3.8, "lifetime_ps": 4.4, "percent_of_heat": 1.5}, {"branch": 2, "at": "q = (1/5, 1/5, 0)", "equivalent_wavevectors": 4, "frequency_cm-1": 26, "speed_km_per_s": 2.5, "lifetime_ps": 9.5, "percent_of_heat": 1.5}], "heat_capacity_weighted_anharmonic_linewidth_percent_of_frequency": 3.8, "cubic_forces_at_classical_thermal_displacements_percent_of_harmonic": 21, "four_phonon_percent_of_heat_carrying_phonons_scattering": 12, "tunnelling_percent_of_conductivity": 27}, "structure": {"cell": {"a": 10.822, "b": 10.681, "c": 7.685, "beta": 130.58}, "sites": [["Rb", "4e", 0, 0.1974, 0.25], ["Nd", "4e", 0, 0.7729, 0.25], ["W", "8f", 0.1921, 0.4992, 0.7325], ["O", "8f", 0.0249, 0.3947, 0.9757], ["O", "8f", 0.132, 0.0751, 0.6926], ["O", "8f", 0.1869, 0.4302, 0.4366], ["O", "8f", 0.2326, 0.1563, 0.137]], "relaxed_in": "r²SCAN", "starting_structure": "a calculated one from the Materials Project"}, "ground_state": {"method": "r²SCAN", "program": "our DFT code", "energy_above_hull_meV_per_atom": 0, "magnetic_order_without_4f_moments": "none"}, "notes_on_the_results": {"notes": ["The direction of the lowest principal value lies along b.", "The conductivity would be 11% higher without four-phonon scattering, and unchanged in the relaxation-time approximation.", "Our own correction for the longest sound waves, which phono3py's mesh samples poorly, gives 10% of the conductivity.", "The grains' walls are taken to scatter every phonon. The conductivity in grains includes 0.45 W/(m K) of tunnelling, which was calculated again with the walls' scattering added to the modes' widths. The values by axis within one grain include tunnelling.", "Tunnelling isn't calculated again for the mean values without four-phonon scattering and with one isotope of each element, but is held at 0.45 W/(m K).", "By the fitted force constants, the lowest optical mode at Γ is 72 cm⁻¹, with 53% of its kinetic energy on Rb, 30% on W and 10% on Nd; and the lowest mode of the waves that double the cell, at q = (1/2, 1/2, 0), is 45 cm⁻¹, with 52% of its kinetic energy on W, 19% on Rb, 17% on O and 12% on Nd. A mode can be low because its atoms are heavy, so these shares needn't show which atom is held most loosely.", "A separate calculation of its harmonic spectrum, by frozen waves, found no imaginary mode at its own wavevectors."]}, "run_times": {"this_property": ["Drawing of randomly displaced supercells: 3 s on 4 vCPUs (AMD EPYC).", "Our DFT code, r²SCAN single point, 74 runs: from 8 s (96 atoms, 2 k-points) to 30 s (120 atoms, 6 k-points) on 16 vCPUs, summing to 17 min.", "Our DFT code, r²SCAN DFPT permittivity and Born charges with their ground state (24 atoms, 3×3×3 k-mesh, 4×4×4 k-mesh for the field's response in a reduced basis): 3.4 min on 16 vCPUs (AMD EPYC).", "phono3py and FourPhonon, phonon Boltzmann transport with three-phonon scattering and randomly sampled four-phonon processes, after a fit of force constants to given forces (24 atoms, 250 three-phonon q-points): 8.2 min on 16 vCPUs (AMD EPYC).", "Together these used 7.6 vCPU-hours."]}}